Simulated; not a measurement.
{"formula": "Cu2HgSnTe3Se", "space_group": "Cm", "property": "Seebeck coefficient against doping and temperature", "of": {"carriers": "electrons"}, "method": {"name": "Boltzmann equation at a constant relaxation time, on r²SCAN's bands with spin–orbit coupling and without rVV10", "program": "The DFT code and BoltzTraP2 26.3.1", "known_error": "In our tests on six undoped semimetals at 300 K, it had the wrong sign in four, and missed the measured coefficients by 9 to 177 μV/K. In later tests with the DFT code on ScAs and WSi₂, whose bands overlap by over 1 eV, it had the right signs, and missed their small coefficients by up to 7 μV/K. Our only test on a doped crystal whose bands overlap by over 0.1 eV in r²SCAN was Cu₃SbSe₄, which is really a semiconductor, and there it missed measured coefficients by up to 340 μV/K."}, "notes": ["BoltzTraP2 interpolated the bands from 697 k-points that symmetry leaves distinct, and misses further points near the edges by about 2 meV.", "Each mass is that of one parabolic band with as many electrons and the same conductivity or Seebeck coefficient. Those are of the electrons alone, and count the undoped crystal's own among them.", "The values without an axis are for grains of all orientations side by side. In so low a symmetry the axes are the conductivity's principal ones, which are found anew at each doping and temperature.", "While one sign of carrier conducts, the coefficient depends on how the relaxation time changes with energy, and not on its length. The second set of values has scattering in proportion to the density of states, which in doped crystals missed measurements by more, nearly always falling short, and sometimes had the wrong sign. Among undoped semimetals it had the measured sign in CoSi, NbP, NbAs, TaAs and ScAs, but on r²SCAN's bands not in Fe₂VAl.", "Doping only moves the Fermi level in the static crystal's bands, which is crude at 10²¹ per cm³. Phonon drag and polarons are left out, and whether the crystal can be so doped or so heated isn't calculated.", "The remaining notes are on the crystal's structure and ground state.", "r²SCAN+rVV10 puts Cu's and Ag's filled d levels too high, so such a compound's gap is typically 0.6 to 1.1 eV too narrow, and can close."], "caution": "Some of these results are doubtful; see the notes after them.", "values": {"net_doping_per_cm3": [1e+18, 1e+19, 1e+20, 1e+21], "seebeck_coefficient_microvolt_per_K": {"300 K": [6, 1, -44, -16], "600 K": [-9, -16, -67, -33], "900 K": [-21, -27, -71, -47]}, "seebeck_coefficient_with_scattering_by_density_of_states_microvolt_per_K": {"300 K": [-68, -69, -10, 26], "600 K": [-68, -65, -31, 37], "900 K": [-62, -60, -41, 39]}, "seebeck_coefficient_by_axis_microvolt_per_K": {"best conducting": {"300 K": [7, 0, -43, -18], "600 K": [-10, -17, -68, -36], "900 K": [-22, -28, -73, -51]}, "second": {"300 K": [1, -3, -43, -20], "600 K": [-17, -23, -68, -39], "900 K": [-30, -35, -76, -54]}, "third": {"300 K": [11, 6, -46, -9], "600 K": [-1, -8, -66, -20], "900 K": [-11, -16, -63, -33]}}, "conductivity_over_relaxation_time_1e18_per_ohm_m_s": {"300 K": [6.6, 6.6, 11, 57], "600 K": [8.5, 8.6, 12, 55], "900 K": [11, 12, 14, 51]}, "conductivity_over_relaxation_time_by_axis_1e18_per_ohm_m_s": {"best conducting": {"300 K": [7.5, 7.5, 13, 66], "600 K": [9.6, 9.7, 14, 64], "900 K": [13, 13, 16, 60]}, "second": {"300 K": [6.4, 6.4, 11, 58], "600 K": [8.0, 8.1, 12, 56], "900 K": [11, 11, 14, 52]}, "third": {"300 K": [6.0, 6.0, 9.7, 47], "600 K": [7.8, 7.8, 11, 44], "900 K": [11, 11, 13, 41]}}, "undoped_seebeck_coefficient_microvolt_per_K": {"300 K": 7, "600 K": -9, "900 K": -20}, "undoped_seebeck_coefficient_with_scattering_by_density_of_states_microvolt_per_K": {"300 K": -68, "600 K": -68, "900 K": -62}, "undoped_seebeck_coefficient_by_axis_microvolt_per_K": {"best conducting": {"300 K": 8, "600 K": -9, "900 K": -21}, "second": {"300 K": 2, "600 K": -16, "900 K": -29}, "third": {"300 K": 12, "600 K": -1, "900 K": -10}}, "undoped_conductivity_over_relaxation_time_1e18_per_ohm_m_s": {"300 K": 6.6, "600 K": 8.5, "900 K": 11}, "undoped_conductivity_over_relaxation_time_by_axis_1e18_per_ohm_m_s": {"best conducting": {"300 K": 7.5, "600 K": 9.6, "900 K": 13}, "second": {"300 K": 6.4, "600 K": 8.0, "900 K": 11}, "third": {"300 K": 6.0, "600 K": 7.8, "900 K": 11}}, "undoped_carriers_of_each_sign_per_cm3": {"300 K": 3.7e+19, "600 K": 5.2e+19, "900 K": 7.8e+19}, "fermi_level_above_the_conduction_band_bottom_eV": {"300 K": [0.24, 0.24, 0.37, 0.79], "600 K": [0.26, 0.27, 0.36, 0.78], "900 K": [0.28, 0.29, 0.36, 0.75]}, "conductivity_mass_in_electron_masses": {"300 K": [0.22, 0.22, 0.26, 0.49], "600 K": [0.24, 0.24, 0.27, 0.52], "900 K": [0.27, 0.27, 0.29, 0.55]}, "seebeck_mass_in_electron_masses": {"300 K": [0.18, 0.19, 0.33, 0.53], "600 K": [0.24, 0.25, 0.33, 0.55], "900 K": [0.3, 0.31, 0.36, 0.53]}, "highest_power_factor_over_relaxation_time_1e10_W_per_m_K2_s": {"300 K": 2.5, "600 K": 8.6, "900 K": 16}, "doping_at_that_power_factor_per_cm3": {"300 K": 2e+20, "600 K": 3e+20, "900 K": 4e+20}, "seebeck_coefficient_at_that_power_factor_microvolt_per_K": {"300 K": -37, "600 K": -60, "900 K": -74}, "overlap_of_these_bands_eV": 0.3}, "structure": {"cell": {"a": 8.655, "b": 8.669, "c": 7.407, "beta": 125.39}, "sites": [["Cu", "4b", 0, 0.2369, 0], ["Hg", "2a", 0.4895, 0, 0.4827], ["Sn", "2a", 0.0054, 0, 0.4811], ["Te", "2a", 0.6091, 0, 0.2001], ["Te", "4b", 0.1389, 0.2472, 0.775], ["Se", "2a", 0.1045, 0, 0.2092]], "relaxed_in": "r²SCAN+rVV10", "starting_structure": "a calculated one from the Open Quantum Materials Database"}, "ground_state": {"method": "r²SCAN+rVV10", "program": "dft", "energy_above_hull_meV_per_atom": 16, "magnetic_order": "none"}, "notes_on_the_results": {"notes": ["The undoped crystal's own electrons and holes change the coefficient by 10 μV/K or more up to 10¹⁹ per cm³ at 300 K, up to 10²⁰ at 600 K and up to 10²⁰ at 900 K, and the second set's often at heavier doping and lower temperature too. Those values, of which some even have their sign reversed, hang on the overlap, and on giving electrons and holes the same relaxation time. r²SCAN can close a real gap. HSE06 gives these bands a gap of 0.15 eV.", "The bands have an overlap of 0.30 eV, against an overlap of 0.19 eV without spin–orbit coupling. A narrow gap or an overlap can change much with the method, and these results with it.", "Within 0.3 eV of their bottom, the conduction bands have minima at a point near k = (1, 0.03, −0.5) (one valley, with one spin). Here k is in the reciprocal axes of the conventional cell. Valleys with a barrier of under 15 meV between them count as one. Where the coupling parts the spins, a valley that is named for a point may lie beside it.", "If the real crystal has a gap, even HSE06 may leave it too narrow or closed, since the structure was relaxed without one, which can move the bonds that set it.", "The undoped values hang on the overlap, and the coefficient above all on the assumption that electrons and holes have the same relaxation time. At 300 K the two sets disagree even in its sign, so the bands alone don't settle it.", "The highest power factor is sought among the dopings of 10¹⁷ to 10²¹ per cm³ that give the coefficient the carriers' own sign, and leave the Fermi level within 0.5 eV of the overlap. At 300, 600 and 900 K its coefficient is under 100 μV/K in size, so the carriers' own conduction of heat would leave a poor thermoelectric."]}, "run_times": {"this_property": ["r²SCAN single point (8 atoms, 45 k-points): 14 s on 4 vCPUs (AMD EPYC).", "r²SCAN single point (8 atoms, 384 k-points): 22 s on 16 vCPUs (AMD EPYC).", "r²SCAN single point with band energies (8 atoms, 200 k-points, bands at 303 k-points): 37 s on 16 vCPUs (AMD EPYC).", "r²SCAN single point with band energies, 2 runs (8 atoms, 200 k-points): 31 s (bands at 9 k-points) and 33 s (bands at 14 k-points) on 4 vCPUs (AMD EPYC).", "r²SCAN+SOC single point with band energies, 4 runs (8 atoms, 245 k-points): from 80 s (bands at 55 k-points) to 2.6 min (bands at 257 k-points) on 16 vCPUs (AMD EPYC), summing to 8.0 min.", "BoltzTraP2, band interpolation and Boltzmann transport (8 atoms, 12 bands, 697 irreducible k-points): 44 s on 4 vCPUs (AMD EPYC).", "BoltzTraP2, band interpolation and search for valleys (8 atoms, 12 bands, 697 irreducible k-points): 35 s on 4 vCPUs (AMD EPYC).", "Together these used 2.6 vCPU-hours."]}}